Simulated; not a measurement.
{"formula": "CsCdP3O9", "space_group": "Pnma", "property": "point defect", "of": {"defect": "interstitial H"}, "method": {"name": "r²SCAN supercell at one k-point, searched from several starting structures in PBEsol, corrected for its size, and set against HSE06's band edges", "program": "VASP 6.6.1, with our DFT code for the band edges and the permittivity, and pydefect 0.10.1 for the correction", "known_error": "Hydrogen's levels were 0.07 eV from measured ones on average in eight semiconductors, though in wide gaps it came out deep where a shallow state is also seen; formation energies were 0.5 eV off for Schottky and Frenkel pairs, nearly all in halides, and a like calculation of neutral oxygen vacancies was 0.8 eV off."}, "notes": ["Charges from +1 to −1 were calculated, in a supercell of 112 atoms whose images lie 12.2 Å apart. There, at one mean-value k-point, away from Γ, VASP relaxed eleven defect structures with PBEsol, and then, with r²SCAN, the best at each charge that the defect held. A relaxation stops, often at its first step in the second functional, once it is predicted to gain under 4 meV more in the first or 8 meV in the second, and that gain is counted. One that runs out of steps may have up to 50 meV left. The size correction (after Kumagai and Oba) uses a static permittivity of 5.2 to 6.8 by axis.", "Only its likeliest places were calculated, so a lower one may have been missed. Only the nearest neighbours are listed, so longer bonds may be left out. HSE06 often makes so wide a gap too narrow, by a few tenths of an eV or, in the widest, by over 2 eV, so levels may lie further from one edge or both than is given, and one just inside the true gap may be missed. The edges' error also passes into the formation energies of charged states, and of those with a shallow or localised carrier.", "The remaining notes are on the crystal's structure and ground state.", "The gap in r²SCAN is typically 20 to 30% too narrow, by our tests."], "values": {"host_band_gap_eV": 6.42, "stable_charges": [1, -1], "transition_levels": [{"charges": "+1/-1", "above_valence_band_eV": 3.85, "below_conduction_band_eV": 2.57}], "formation_energy_with_fermi_level_at_valence_band_top_eV": {"+1": -2.01, "-1": 5.7}, "formation_energy_with_fermi_level_in_mid_gap_eV": 1.2, "growth_for_these_energies": {"favours_the_defect": "most", "chemical_potentials_from_elements_at_0_K_eV": {"H": -0.71}, "in_equilibrium_with": ["H₂ gas at 1000 K and 1 bar"]}}, "structure": {"cell": {"a": 9.622, "b": 7.533, "c": 12.69}, "sites": [["Cs", "4c", 0.1141, 0.25, 0.0838], ["Cd", "4c", 0.4857, 0.25, 0.7212], ["P", "4c", 0.2042, 0.25, 0.5412], ["P", "8d", 0.2479, 0.0517, 0.3506], ["O", "4c", 0.0966, 0.25, 0.6237], ["O", "4c", 0.293, 0.25, 0.3159], ["O", "4c", 0.3553, 0.25, 0.5681], ["O", "8d", 0.121, 0.049, 0.8679], ["O", "8d", 0.1431, 0.5143, 0.2744], ["O", "8d", 0.1735, 0.0852, 0.4624]], "relaxed_in": "r²SCAN", "starting_structure": "a measured one from the Crystallography Open Database"}, "ground_state": {"method": "r²SCAN", "program": "our DFT code", "energy_above_hull_meV_per_atom": 0, "magnetic_order": "none"}, "notes_on_the_results": {"notes": ["Aligned by the mean electrostatic potential, HSE06's valence-band top lies 0.84 eV below r²SCAN's, and its conduction-band bottom 0.32 eV above r²SCAN's, whose gap is 5.26 eV with the supercell's settings. Unless it is said below, a deep level stays put while those edges move, so its depth changes by that edge's shift.", "The level (+1/−1) takes more than one electron at once (negative U), and there the charge 0 lies 0.38 eV higher with its electron self-trapped (and its self-interaction taken out).", "At a charge of +1, it has 1 O at 1.07 Å. At a charge of −1, it has 1 P at 1.41 Å, and one P atom has moved 0.9 Å towards it.", "The following capture's numbers are only for information, and aren't settled, since one of its two states is never stable. At a charge of 0 the defect can capture a hole from the valence-band top, which frees 4.23 eV. The atoms then move, by 7.6 amu^½ Å in mass-weighted distance, and give 3.43 eV to phonons, so the emission peaks at 0.80 eV. Of that relaxation, 0.37 eV is the correction for the cell's size, mostly for the ions' polarisation beyond it. The motion and its forces are only those within the cell. By the forces that set off that motion, the phonons' mean energy is 65 meV, and so the Huang–Rhys factor is 52. That makes the band 1.12 eV wide at half its height in the cold, and 1.21 eV at 300 K. The two states' parabolas cross 0.05 eV up, which is the classical barrier to capture without light. Any error in HSE06's gap passes into these energies. This capture is at the level (+1/0), 4.23 eV above the valence-band top and 2.19 eV below the conduction-band bottom. That isn't among the levels above, since the state at a charge of 0 misses being stable by 0.38 eV where it comes nearest. In that state the electron traps itself. 36% of its orbital is on one P, with 46% in all on three O nearby. The P's 4 bonds to O, of 1.49 to 1.60 Å, lengthen by between 0.02 and 0.20 Å. At one O, the angle between its two bonds closes from 163° to 127°. Another bond of 1.07 Å, between one H and one O, lengthens by 0.58 Å.", "With the Fermi level at the valence-band top, the formation energy is 2.22 eV at a charge of 0. By these runs that charge is never stable.", "H₂ is taken as no richer than at 1000 K and 1 bar, and all else is at 0 K. Steam and hydrogen's other gaseous compounds are counted only as solids at 0 K, so in a crystal that hydrogen reduces easily the true formation energy is higher. With the Fermi level less than 2.01 eV above the valence-band top, or less than 0.73 eV below the conduction-band bottom, its energy is below zero, so it would form until it had pushed the Fermi level back."]}, "run_times": {"this_property": ["Our DFT code, r²SCAN single point (56 atoms, 12 k-points): 29 s on 4 vCPUs (AMD EPYC).", "Our DFT code, HSE06 single point with band energies (56 atoms, 8 k-points, bands at 1 k-point): 3.2 min on 32 vCPUs (AMD EPYC).", "Our DFT code, r²SCAN single point with band energies (56 atoms, 24 k-points, bands at 4 k-points): 18 s on 16 vCPUs (AMD EPYC).", "Our DFT code, r²SCAN DFPT Γ-point phonons, permittivity and Born charges with their ground state (56 atoms, 12 k-points, further k-points of its own for the field's response): 4.2 min on 16 vCPUs (AMD EPYC).", "pydefect, finite-size charge corrections, 18 runs: 2 to 6 s each on 4 vCPUs, summing to 56 s.", "Its runs, timed or not, include those on the perfect crystal, and any on an element, but not those behind its hull of competing phases."]}}